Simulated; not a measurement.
{"formula": "Ag2ZrTe3", "space_group": "C2/m", "property": "Bader charges", "method": {"name": "r²SCAN+rVV10, with Bader's analysis of the density", "program": "our DFT code", "known_error": "In our tests on over 100 crystals, our DFT code's and VASP's mean charges of an element differed by 0.01 e in the median, and by about 0.3 e at most, in perchlorates, where our DFT code's match a calculation with all the electrons."}, "notes": ["Sites are numbered by element in the order of the structure's list, and are given only where an element's atoms differ by 0.05 e or more.", "A Bader charge is not an oxidation state: in a salt it's usually smaller, and in an alloy it also counts how the atoms share the space.", "Our own script averages the atoms' charges, and gives any maximum of the density on a bond between two like atoms of a non-metal or metalloid to those atoms.", "The values leave out spin–orbit coupling.", "The remaining notes are on the crystal's structure and ground state.", "r²SCAN+rVV10 puts Cu's and Ag's filled d levels too high, so such a compound's gap is typically 0.6 to 1.1 eV too narrow, and can close."], "structure": {"cell": {"a": 21.019, "b": 4.216, "c": 7.533, "beta": 92.97}, "sites": [["Ag", "4i", 0.04, 0, 0.1584], ["Ag", "4i", 0.2921, 0, 0.5506], ["Zr", "4i", 0.3536, 0, 0.9367], ["Te", "4i", 0.0962, 0, 0.8311], ["Te", "4i", 0.2429, 0, 0.1981], ["Te", "4i", 0.4217, 0, 0.6268]], "relaxed_in": "r²SCAN+rVV10", "starting_structure": "a calculated one, made by putting other elements into a structure from the Materials Project or the Crystallography Open Database and relaxing it with the learned potential PET-OMat"}, "values": {"mean_charges_e": {"Ag": 0.05, "Zr": 1.75, "Te": -0.62}, "charges_of_unlike_sites_e": {"Ag1": 0.0, "Ag2": 0.1, "Te1": -0.67, "Te2": -0.72, "Te3": -0.45}, "mean_basin_volumes_Å3": {"Ag": 21.7, "Zr": 15.2, "Te": 36.0}}, "ground_state": {"method": "r²SCAN+rVV10", "program": "our DFT code", "energy_above_hull_meV_per_atom": 7, "magnetic_order": "none"}, "run_times": {"this_property": ["Our DFT code, r²SCAN+rVV10 single point with Bader charges (12 atoms, 135 k-points): 15 s on 16 vCPUs (AMD EPYC)."]}}